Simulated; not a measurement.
{"formula": "BiTe", "space_group": "P-3m1", "property": "band gap", "method": {"name": "HSE06, without phonons or spin–orbit coupling, but for the values that name the coupling", "program": "dft", "known_error": "In our tests HSE06 closed several narrow gaps, of up to 0.3 eV, and an optical one of 0.75 eV. A zero can also be false where the real crystal has a lower symmetry."}, "notes": ["The calculation keeps the crystal's symmetry, so it could miss a gap that needs orbitals or charges to order, or atoms to pair."], "caution": "The crystal's structure or ground state is in some doubt; see the notes after the results.", "values": {"band_gap_eV": 0.0, "band_gap_with_spin_orbit_eV": 0.0}, "structure": {"cell": {"a": 4.422, "c": 24.748}, "sites": [["Bi", "2c", 0, 0, 0.1278], ["Bi", "2d", "1/3", "2/3", 0.2911], ["Bi", "2d", "1/3", "2/3", 0.5335], ["Te", "2c", 0, 0, 0.3604], ["Te", "2d", "1/3", "2/3", 0.0593], ["Te", "2d", "1/3", "2/3", 0.7902]], "relaxed_in": "r²SCAN+rVV10", "starting_structure": "a measured one from the Crystallography Open Database"}, "ground_state": {"method": "r²SCAN+rVV10", "program": "dft", "energy_above_hull_meV_per_atom": 3, "band_gap_eV": 0.0, "band_gap_with_spin_orbit_eV": 0.0, "magnetic_order": "none"}, "notes_on_the_results": {"notes": ["The bands touch, cross or nearly do, so any gap is under 0.05 eV.", "The band edges aren't followed once the gap has closed, so how far the bands overlap or have crossed is unknown.", "When HSE06 is made self-consistent with spin–orbit coupling, any gap is still under 0.05 eV.", "The remaining notes are on the crystal's structure and ground state.", "The ground state's bands, in r²SCAN+rVV10, touch or overlap only slightly, and that functional can close a real gap.", "Spin–orbit coupling takes the ground state's density of states at the Fermi level from 0.02 to 0.07 per eV per atom."]}, "run_times": {"this_property": ["HSE06 single point with band energies (12 atoms, 36 k-points, bands at 7 k-points): 2.6 min on 16 vCPUs (AMD EPYC).", "HSE06+SOC single point with band energies (12 atoms, 36 k-points, bands at 4 k-points): 12 min on 32 vCPUs (Intel Xeon).", "Together these used 7.2 vCPU-hours."]}}